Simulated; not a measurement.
{"formula": "CdF2", "space_group": "Fm-3m", "property": "the electronic and static permittivities, Born charges and optical vibrations at Γ", "method": {"name": "the dielectric response, starting from the crystal as relaxed in PBE+D3", "program": "our DFT code", "run_in": "PBE+D3", "as_run": ["Our DFT code calculated the response to a field and the vibrations at Γ by perturbation theory in PBE+D3, for the relaxed crystal."], "by_quantity": ["birefringence: PBE+D3, of the electrons alone, at long wavelengths; in size", "refractive index: PBE+D3, of the electrons alone, at long wavelengths"], "in_general": "Perturbation theory gives the electronic permittivity and, except in most magnets, the Born charges. Where it can't take the ground state's functional, another stands in. Harmonic vibrations give the ions' part. Against measurements, r²SCAN's electronic permittivity was typically 5% off (HSE06's 2%), at worst 31% high or 66% low, and the top frequency 3%. Across 120 crystals, r²SCAN's static permittivity was typically 4% off below 20, and 21% above. Our DFT code gives the electrons' response and force constants. A repeat uses VASP. Our own scripts take slopes where runs give only forces or Berry phases, impose symmetry and sum rules, find the modes, and apply Gonze and Lee's formulas."}, "notes": ["Our DFT code calculated the response to a field and the vibrations at Γ by perturbation theory in PBE+D3, for the relaxed crystal."], "values": {"electronic_permittivity": 2.85, "static_permittivity": 9.1, "refractive_index": 1.69, "birefringence": 0, "lowest_optical_vibration_at_Γ_in_cm⁻¹": 206, "highest_vibration_at_Γ_without_the_longitudinal_shift_in_cm⁻¹": 296, "highest_vibration_at_Γ_with_the_longitudinal_shift_in_cm⁻¹": 367}, "structure": {"cell": {"a": 5.445}, "sites": [["Cd", "4a", 0, 0, 0], ["F", "8c", 0.25, 0.25, 0.25]], "relaxed_in": "PBE+D3", "starting_structure": "a measured one from the Crystallography Open Database"}, "notes_on_the_results": {"notes": ["Electronic permittivity ε∞, with the ions held: 2.85. Well below the gap and above the vibrations, the mean gives a refractive index of 1.690.", "Born charges in e, as means over directions: Cd +2.48, F −1.24.", "Static permittivity, with the ions free and the cell held: 9.06. The ions' part comes from the vibration at 206 cm⁻¹, whose kinetic energy is 75% F and 25% Cd.", "Optical vibrations at Γ, without the longitudinal shift, in cm⁻¹: 206* (×3), 296 (×3). Those marked * are infrared-active. The lowest one's kinetic energy is 75% F and 25% Cd, and the highest one's 100% F. With the field that a long polar wave brings, the highest frequency in any direction is 367 cm⁻¹, and that vibration's kinetic energy is 75% F and 25% Cd."]}, "run_times": {"this_calculation": ["Our DFT code, PBE+D3 DFPT Γ-point phonons, permittivity and Born charges with their ground state (3 atoms, 6×6×6 k-mesh, 6×6×6 k-mesh for the field's response in a reduced basis): 17 s on 4 vCPUs (Intel Xeon)."]}}